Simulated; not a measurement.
{"formula": "C3BiH9", "space_group": "P-1", "property": "lattice thermal conductivity", "of": {"temperature_K": 300}, "method": {"name": "the phonons' Boltzmann equation with three-phonon, four-phonon and isotope scattering, and wave-like tunnelling between branches, on forces from r²SCAN+rVV10", "program": "The DFT code, phono3py 4.13 and FourPhonon 1.3, with our own scripts for the force constants", "known_error": "In our tests near 300 K, some in PBEsol, crystals that were too anharmonic for this method or had imaginary modes came out at 0.3 to 4 times the measured value."}, "notes": ["Wavevectors q are in the reciprocal axes of the conventional cell.", "The vibrations are calculated without spin–orbit coupling, which can shift them with such heavy atoms.", "The remaining notes are on the crystal's structure and ground state.", "In a crystal of molecules, the gap in r²SCAN+rVV10 was typically 35 to 45% narrower than by G₀W₀ in our tests.", "With spin–orbit coupling a gap in r²SCAN+rVV10 is usually too narrow, so it needn't be nearer the real one than the gap without."], "caution": "Some of these results are doubtful; see the notes after them.", "structure": {"cell": {"a": 6.01, "b": 6.382, "c": 8.628, "alpha": 101.54, "beta": 96.89, "gamma": 120.5}, "sites": [["C", "2i", 0.0223, 0.3659, 0.1684], ["C", "2i", 0.164, 0.2414, 0.7131], ["C", "2i", 0.4381, 0.7762, 0.6228], ["Bi", "2i", 0.3739, 0.6608, 0.8536], ["H", "2i", -0.0303, 0.8005, 0.402], ["H", "2i", -0.0695, 0.6777, 0.7212], ["H", "2i", 0.0061, 0.2301, 0.0612], ["H", "2i", 0.1779, 0.56, 0.1759], ["H", "2i", 0.0494, 0.128, 0.7868], ["H", "2i", 0.3125, 0.1984, 0.6888], ["H", "2i", 0.2444, 0.6742, 0.5334], ["H", "2i", 0.5302, 0.9813, 0.6496], ["H", "2i", 0.4306, 0.275, 0.4255]], "relaxed_in": "r²SCAN+rVV10", "starting_structure": "a measured one from the Crystallography Open Database"}, "values": {"conductivity_W_per_m_K": null}, "ground_state": {"method": "r²SCAN+rVV10", "program": "dft", "energy_above_hull_meV_per_atom": 170, "magnetic_order": "none"}, "notes_on_the_results": {"notes": ["The conductivity isn't settled, since at 300 K the calculated widths of its phonons are on average 87.7% of their frequencies, counting none as over 100%, and we trust this perturbation theory only up to 8%. Without four-phonon scattering, whose calculated rates are unsure once they are so high, the mean width would be 28.1%. The fitted force constants give no imaginary phonon.", "Much of the heat would pass by tunnelling between modes, which this method overestimates in a crystal of weakly bound layers, chains or molecules. The solution itself came to 7.63 W/(m K), as a mean over directions. That and the figures below may be far off, and count as no values. In our tests, crystals that were too anharmonic mostly came out at 0.4 to 0.9 times their measured conductivities, but CuI at 4 times. The force constants were fitted to the forces in 142 randomly displaced supercells, with Born charges found by perturbation theory with r²SCAN.", "By direction, the solution came to 7.31 W/(m K) along a, 7.47 along b and 7.75 along c, and its principal values are 7.09, 7.80 and 8.01. The lowest lies 29° from a. The lowest isn't settled, since much of it is tunnelling between modes, which this method overestimates across weakly bound layers or chains. The middle principal value, 7.80, may be too high, since 100% of it is tunnelling between modes, which this method overestimates across weakly bound chains or molecules.", "The heat capacity is 1.70 MJ/(m³ K). In displacements as large as classical thermal motion's, the cubic forces are 17% of the harmonic ones. The strongest bonds set that figure, which says little of a loosely held atom. Over all the modes, most of which carry little heat, the phonons' widths are on average 87.7% of their frequencies, and would be 28.1% without four-phonon scattering. Four-phonon collisions make 91% of the scattering of those that carry the heat.", "Half of the heat is carried by phonons below 458 cm⁻¹, and nine tenths below 473, in a spectrum that reaches 3147 and whose widest gap runs from 1456 to 3023. Half is carried by free paths of over 0.16 nm, in modes that hold 2.2% of the heat capacity. Half is carried by phonons that are faster than 0.62 km/s, and half by those that live longer than 0.22 ps. These medians follow whichever modes still carry the heat, so more scattering can raise them.", "By frequency, in steps of 50 cm⁻¹ from zero, the shares of the heat are 40, 2, 0, 0, 0, 0, 0, 0, 0 and 56%, with 1% above 500. By branch, counted from the lowest at each wavevector, the first 6 carry 12, 11, 11, 4, 2 and 1%, and the other 72 together 60%.", "These are the 8 modes with the largest shares of the heat on this mesh of 245 wavevectors, each with its number of equivalent wavevectors, its frequency, speed and lifetime, and their joint share: branch 3 at q = (1/7, −1/7, 0), ×2, 20 cm⁻¹, 2.0 km/s, 0.11 ps, 2.6%; branch 3 at q = (1/7, 0, 0), ×2, 20 cm⁻¹, 2.0 km/s, 0.10 ps, 2.3%; branch 3 at q = (0, 1/7, −1/5), ×2, 22 cm⁻¹, 1.8 km/s, 0.12 ps, 2.1%; branch 2 at q = (1/7, 0, −1/5), ×2, 16 cm⁻¹, 1.4 km/s, 0.18 ps, 2.0%; branch 1 at q = (0, 1/7, 1/5), ×2, 8 cm⁻¹, 1.4 km/s, 0.22 ps, 1.7%; branch 1 at q = (0, 0, 1/5), ×2, 9 cm⁻¹, 0.99 km/s, 0.32 ps, 1.6%; branch 25 at q = (1/7, 0, 1/5), ×2, 458 cm⁻¹, 0.78 km/s, 0.98 ps, 1.4%; branch 26 at q = (−1/7, 1/7, 2/5), ×2, 460 cm⁻¹, 0.62 km/s, 1.4 ps, 1.2%. The modes nearest Γ also stand for the longer waves that the mesh misses, so their shares, and those of the lowest frequencies, depend on the mesh. The four-phonon rates are sampled at random, so the lifetime and share of a mode that is scattered mostly that way can be far off.", "It would be 2% higher without four-phonon scattering, the same with one isotope of each element, and the same by relaxation times, which treat every collision as resisting the flow. Tunnelling between modes gives 100% of it, or 7.6 W/(m K), which is left out of the shares of the heat above. In grains of 100 nm, whose walls scatter every phonon, it is 7.63 W/(m K), or 100% as much. That includes 7.6 W/(m K) of tunnelling, which was calculated again with the walls' scattering added to the modes' widths. Of the heat in those grains, tunnelling aside, half is carried below 458 cm⁻¹ and nine tenths below 473, and the lowest three branches carry 34%. Tunnelling isn't calculated again for the mean values without four-phonon scattering and with one isotope of each element, but is held at 7.6 W/(m K).", "By the fitted force constants, the lowest optical mode at Γ is 29 cm⁻¹, moving the atoms mostly along a, with 88% of its kinetic energy on Bi; and the lowest mode of the waves that double the cell, at q = (0, 0, 1/2), is 16 cm⁻¹, moving the atoms mostly along a, with 87% of its kinetic energy on Bi. Under 40 cm⁻¹ the fit can be off by tens of cm⁻¹, and can hide a weak instability. A mode can be low because its atoms are heavy, so these shares needn't show which atom is held most loosely.", "At 300 K its phonons are strongly damped. Heat then also shifts their frequencies, which is left out, and can change the value by a third or more. The widths and the four-phonon share may be too high, and the conductivity too low, since the crystal has stiff bonds, with phonons up to 3147 cm⁻¹, and where such bonds swing, as in a molecular ion, this method can overstate four-phonon scattering. Hydrogen's zero-point motion is large, and its effect on the force constants is left out. In our test, r²SCAN gave LiH 1.5 times its measured conductivity, and NaH 3 times a pressed pellet's.", "In its harmonic spectrum, by frozen waves, a mode at Γ or on the zone's boundary is too soft, beside the calculation's noise, to be sure of its frequency or that it's real.", "The remaining notes are on the crystal's structure and ground state.", "Its volume ends 8% smaller than in the measured structure from which it began. The calculation leaves out thermal and zero-point expansion."]}, "run_times": {"this_property": ["Drawing of randomly displaced supercells: 6 s on 4 vCPUs (Intel Xeon).", "r²SCAN+rVV10 single point, 146 runs: from 4 s (78 atoms, 6 k-points) to 35 s (130 atoms, 2×2×2 k-mesh) on 16 vCPUs, summing to 29 min.", "r²SCAN DFPT permittivity and Born charges with their ground state (26 atoms, 40 k-points, further k-points of its own for the field's response): 11 s on 16 vCPUs (AMD EPYC).", "phono3py and FourPhonon, phonon Boltzmann transport with three-phonon scattering and randomly sampled four-phonon processes, after a fit of force constants to given forces (26 atoms, 245 three-phonon q-points): 22 min on 16 vCPUs (AMD EPYC).", "Together these used 14 vCPU-hours."]}}